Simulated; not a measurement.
{"formula": "NaTlZrBr6", "space_group": "P-31c", "property": "orbital make-up of the electronic states", "method": {"name": "r²SCAN+rVV10, with Löwdin's projections of the states", "program": "our DFT code", "known_error": "In our tests on 61 crystals, our DFT code and VASP agreed within 0.05 eV on a centre and 1 point on a share nine times in ten, but another choice of orbitals often changes a share by 10 to 60% of itself, and typically moves a centre by 0.1 eV, or by 0.3 for an early metal's d and 0.7 for a metal's p."}, "notes": ["Our DFT code projects the states on free atoms' orbitals, made orthogonal by Löwdin's method, and our own script averages over energy, so counts and shares are approximate.", "A shell's centre is the mean energy of the middle 80% of its filled states, over all its element's atoms, and its marks are the means around their 10% and 90% points. Its count includes its share of the bonds, so a formally empty shell has one too.", "Energies are from the valence-band top, and states are counted down to −17 eV. A shell may have gaps between its marks, so its centre is a mean and needn't be a level. Weight in a distant band can pull a mark far out, and the centre too.", "The shares of the highest filled and the lowest empty state are means over any states that are degenerate with them. Those within 0.3 eV can differ, since a flatter band nearby can outweigh that state.", "The rest of the states lies in shells that aren't named, such as most elements' outer s, or in no orbital, as between the atoms. Most metals' empty p shells aren't projected on, so their neighbours' counts and shares take in part of that weight.", "These states are calculated without spin–orbit coupling, which would split Br 4p and Tl 6p.", "The remaining notes are on the crystal's structure and ground state.", "The gap of a halide in r²SCAN+rVV10 is typically 25 to 35% too narrow, by our tests."], "structure": {"cell": {"a": 7.292, "c": 13.253}, "sites": [["Na", "2c", "1/3", "2/3", 0.25], ["Tl", "2b", 0, 0, 0], ["Zr", "2d", "2/3", "1/3", 0.25], ["Br", "12i", 0.0285, 0.3865, 0.6335]], "relaxed_in": "r²SCAN+rVV10", "starting_structure": "a calculated one from the Alexandria database"}, "values": {"filled_shells": {"Tl 6s": {"electrons_per_atom": 2.0, "centre_eV": -3.48, "lower_mark_eV": -4.8, "upper_mark_eV": -0.4}, "Tl 6p": {"electrons_per_atom": 0.8, "centre_eV": null, "lower_mark_eV": null, "upper_mark_eV": -1.4}, "Zr 4d": {"electrons_per_atom": 2.5, "centre_eV": null, "lower_mark_eV": null, "upper_mark_eV": -2.0}, "Br 4p": {"electrons_per_atom": 5.4, "centre_eV": -1.97, "lower_mark_eV": -3.3, "upper_mark_eV": -0.9}}, "shares_within_0.3_eV_of_the_valence_band_top_percent": {"Br 4p": 72, "Tl 6s": 25, "Zr 4d": 1, "the rest": 1}, "shares_within_0.3_eV_of_the_conduction_band_bottom_percent": {"Zr 4d": 78, "Br 4p": 14, "Tl 6p": 5, "the rest": 4}, "shares_of_the_highest_filled_state_percent": {"Br 4p": 73, "Tl 6s": 26, "the rest": 1}, "shares_of_the_lowest_empty_state_percent": {"Zr 4d": 78, "Tl 6p": 11, "Br 4p": 8, "the rest": 4}}, "ground_state": {"method": "r²SCAN+rVV10", "program": "our DFT code", "energy_above_hull_meV_per_atom": 37, "magnetic_order": "none"}, "notes_on_the_results": {"notes": ["Part of Tl 6p lies far down, among the s bands, which pull its lower mark down to −14.2 eV, and can pull its centre too, which comes out at −4.76 eV, so neither is given as a value.", "Part of Zr 4d lies far down, among the s bands, which pull its lower mark down to −10.0 eV, and can pull its centre too, which comes out at −3.15 eV, so neither is given as a value."]}, "run_times": {"this_property": ["Our DFT code, r²SCAN+rVV10 single point with density of states (18 atoms, 48 k-points, 405-point k-mesh for the density of states): 37 s on 16 vCPUs (Intel Xeon)."]}}